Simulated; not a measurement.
{"formula": "Cs2KBi2Br9", "space_group": "P-3m1", "property": "refractive index and optical absorption", "method": {"name": "r²SCAN with spin–orbit coupling, by independent particles, with the shift that would give HSE06's gap without the coupling, and without excitons, local fields or phonons", "program": "dft", "known_error": "In our tests it missed 15 measured gaps of compounds of Tl, Pb or Bi by 0.4 eV on average, mostly too low, and eight refractive indices were 4% too high."}, "notes": ["Each transition is smeared by 0.1 eV, which limits how well an onset is placed.", "The remaining notes are on the crystal's structure and ground state.", "Without spin–orbit coupling, the gap in r²SCAN+rVV10 of a compound of Pb, Bi or Po can be far wider than the real one, as it is in PbTe and Bi₂Te₃.", "With spin–orbit coupling a gap in r²SCAN+rVV10 is usually too narrow, so it needn't be nearer the real one than the gap without."], "values": {"refractive_index_at_long_wavelengths": 2.12, "electronic_permittivity": 4.5, "refractive_index_at_589_nm": 2.37, "refractive_index_at_589_nm_by_polarisation": {"across c": 2.37, "along c": 2.38}, "birefringence_at_long_wavelengths": 0.006, "birefringence_at_589_nm": 0.006, "abbe_number": null, "onset_of_direct_absorption_at_1_per_μm_eV": 2.44, "onset_above_band_gap_eV": 0.18, "onset_of_direct_absorption_at_10_per_μm_eV": 2.61, "direct_absorption_at_589_nm_per_μm": 0, "efficiency_of_an_ideal_solar_cell_0.5_μm_thick_by_direct_absorption_percent": 12.5}, "structure": {"cell": {"a": 7.851, "c": 9.796}, "sites": [["Cs", "2d", "1/3", "2/3", 0.3365], ["K", "1a", 0, 0, 0], ["Bi", "2d", "1/3", "2/3", 0.8068], ["Br", "3e", 0.5, 0, 0], ["Br", "6i", 0.1621, 0.8379, 0.6611]], "relaxed_in": "r²SCAN+rVV10", "starting_structure": "a calculated one, made by putting other elements into a structure from the Materials Project or the Crystallography Open Database and relaxing it with the learned potential PET-OMat"}, "ground_state": {"method": "r²SCAN+rVV10", "program": "dft", "energy_above_hull_meV_per_atom": 28, "magnetic_order": "none"}, "notes_on_the_results": {"notes": ["Every transition is moved up by 0.34 eV, which without the coupling would make the least direct gap 3.15 eV, as in HSE06. The coupling narrows r²SCAN's least direct gap by 0.72 eV, to 2.09 eV, which the shift makes 2.44 eV. It narrows r²SCAN's band gap by 0.85 eV, and the same change turns the 3.11 eV in HSE06 into 2.26 eV.", "All polarisations reach 1 per μm together, at 2.44 eV.", "Up to 9 eV, the mean ε₂, smoothed by 0.1 eV, has peaks of 3.1 at 3.1 eV, 4.5 at 4.3 eV and 4.0 at 8.4 eV.", "The mean index rises by 0.4552 from 656 to 486 nm, for an Abbe number of 3.0, which doesn't count, since the crystal absorbs at or near those wavelengths.", "Sunlight (AM1.5G) offers 9.6 mA/cm² above the band gap of 2.26 eV, of which a film 500 nm thick on a mirror, with no reflection at its front, absorbs 6.9 by direct transitions. With only the radiative loss of a perfect absorber with that gap, a film's efficiency would be 12.5%.", "Without the coupling, by the same functional and shift, absorption would reach 1 per μm at 3.20 eV, which is 0.09 eV above its band gap of 3.11 eV; the spread between polarisations would be 0.21 eV; the index at 589 nm would be 2.19; the Abbe number would be 9.8; a film's efficiency would be 2.7%."]}, "run_times": {"this_property": ["r²SCAN single point, 2 runs (14 atoms): 14 s (18 k-points) and 16 s (100 k-points) on 4 vCPUs (Intel Xeon).", "r²SCAN single point with band energies (14 atoms, 18 k-points, bands at 45 k-points): 15 s on 16 vCPUs (Intel Xeon).", "r²SCAN single point with band energies (14 atoms, 18 k-points, bands at 15 k-points): 17 s on 4 vCPUs (Intel Xeon).", "HSE06 single point with band energies (14 atoms, 18 k-points, bands at 4 k-points): 26 s on 16 vCPUs (AMD EPYC).", "r²SCAN+SOC single point with band energies (14 atoms, 18 k-points, with a search for the band edges over many further k-points): 16 s on 16 vCPUs (Intel Xeon).", "r²SCAN+SOC single point with independent-particle optics (14 atoms, 4×4×4 k-mesh, 12×12×12 k-mesh for the optics, 298 bands): 21 min on 16 vCPUs (Intel Xeon).", "r²SCAN single point with independent-particle optics (14 atoms, 4×4×4 k-mesh, 12×12×12 k-mesh for the optics, 149 bands): 35 s on 16 vCPUs (AMD EPYC).", "r²SCAN single point with independent-particle optics (14 atoms, 36 k-points, 149 bands, k·p interpolation between the k-points): 43 s on 4 vCPUs (Intel Xeon).", "Together these used 6.2 vCPU-hours."]}}